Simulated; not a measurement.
{"formula": "Cr2S2IBr", "space_group": "Pmm2", "property": "effective masses", "method": {"name": "r²SCAN+rVV10 without spin–orbit coupling or phonons, as the bare bands' conductivity masses, averaged over each edge's carriers at 300 K", "program": "The DFT code and BoltzTraP2 26.3.1", "known_error": "We have no test on magnets, whose masses depend strongly on the functional."}, "notes": ["The layers lie in the ab plane.", "A carrier's mass is the harmonic mean over directions.", "The distance to the next band is the least at one k-point, among the states within 0.1 eV of the edge.", "A density-of-states mass is that of one band with both spins which would hold as many carriers.", "Spin–orbit coupling on its heavy atoms can change the masses markedly.", "The moments are held in their order, which a real crystal may have lost at 300 K. Another order, even of nearly the same energy, can halve or double a heavy mass.", "Coordinates of k are in the reciprocal axes of the conventional cell.", "The remaining notes are on the crystal's structure and ground state.", "Without a U, the gap in r²SCAN+rVV10 of a compound with moments on an open d shell can be several times too narrow.", "r²SCAN+rVV10 can choose the wrong magnetic order, or give one to a crystal that really has none."], "caution": "Some of these results are doubtful; see the notes after them.", "values": {"electron_mass_mₑ": 0.72, "electron_masses_by_direction_mₑ": {"along b": 0.25, "along a": 7.3, "along c": 33}, "electron_mass_within_layers_mₑ": 0.48, "electron_density_of_states_mass_mₑ": 2.8, "effective_density_of_conduction_states_at_300_K_per_cm3": 1.2e+20, "conduction_bottom_at": "zone-boundary point k = (0.5, 0, 0)", "distance_to_the_next_conduction_band_of_its_spin_eV": 0.01, "distance_to_the_conduction_bottom_of_the_other_spin_eV": 1.05, "hole_mass_mₑ": 1.3, "hole_masses_by_direction_mₑ": {"along b": 0.56, "along c": 3.2, "along a": 3.8}, "hole_mass_within_layers_mₑ": 0.97, "hole_density_of_states_mass_mₑ": 1.2, "effective_density_of_valence_states_at_300_K_per_cm3": 3.2e+19, "valence_top_at": "zone-boundary point k = (0, 0, 0.5)", "distance_to_the_next_valence_band_of_its_spin_eV": 0.06, "distance_to_the_valence_top_of_the_other_spin_eV": 0.15}, "structure": {"cell": {"a": 3.609, "b": 4.729, "c": 8.406}, "sites": [["Cr", "1a", 0, 0, 0], ["Cr", "1d", 0.5, 0.5, 0.2385], ["S", "1b", 0, 0.5, 0.05], ["S", "1c", 0.5, 0, 0.1888], ["I", "1b", 0, 0.5, 0.4758], ["Br", "1c", 0.5, 0, 0.7901]], "relaxed_in": "r²SCAN+rVV10", "starting_structure": "a calculated one, made by putting other elements into a structure from the Materials Project or the Crystallography Open Database and relaxing it with the learned potential PET-OMat"}, "ground_state": {"method": "r²SCAN+rVV10", "program": "dft", "energy_above_hull_meV_per_atom": 9, "magnetic_order": "ferromagnetic", "kind_of_order_is_decided_in_this_method": false}, "notes_on_the_results": {"notes": ["HSE06 puts the valence top at Γ, so the holes' masses may differ from these.", "The gap of these bands, 0.79 eV, is well under HSE06's, 1.48, but HSE06 can overstate the gaps of such compounds, so either may be the nearer.", "The remaining notes are on the crystal's structure and ground state.", "The magnetic order is undecided, since the lowest states are too close to rank with confidence.", "The gap depends on the order: in r²SCAN+rVV10 and on the same k-points, another state, with opposed spins and no net moment, has a gap that is 0.14 eV wider."]}, "run_times": {"this_property": ["r²SCAN+rVV10 single point with band energies, 6 runs (6 atoms, 280 k-points, spin-polarised): from 14 s (bands at 75 k-points) to 38 s (bands at 320 k-points) on 16 vCPUs (Intel Xeon), summing to 2.8 min.", "r²SCAN+rVV10 single point with band energies (6 atoms, 280 k-points, bands at 1 k-point, spin-polarised): 31 s on 4 vCPUs (Intel Xeon).", "BoltzTraP2, band interpolation and Boltzmann transport (6 atoms, 6 bands, 817 irreducible k-points): 33 s on 4 vCPUs (AMD EPYC).", "Together these used 48 vCPU-minutes."]}}